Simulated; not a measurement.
{"formula": "CdIrAsO6", "space_group": "P-31c", "property": "relaxed structure and formation energy", "method": {"name": "r²SCAN", "program": "The DFT code, and the DFT code for spin–orbit coupling, in r²SCAN's locally collinear form", "known_error": "On oxides and halides in our tests, it missed measured formation enthalpies by 0.07 eV per atom and volumes by 1% on average. Its competing phases and elements may have used any of our builds. Put on one zero, their energies agreed within 0.13 meV per atom in nine of ten, but about one magnetic run in fifty ended in another state."}, "notes": ["A learned potential took the relaxation's first steps, and DFT finished it. No distortion of lower symmetry was looked for, except any that an order of spins or orbitals brings, so the crystal may be unstable against one.", "The hull is built from a list of measured and predicted phases of these elements, in the same method. Most of those were relaxed by a learned potential and then loosely by DFT, which in a few left the potential's cell as it was.", "In our tests the cohesive energies of 22 transition metals missed by 0.4 eV per atom on average, and a compound carries its elements' errors in proportion.", "Our list of phases has no other structure of this formula, so none was compared.", "Without a U, r²SCAN can turn an insulating oxide or halide with moments into a metal.", "The magnetic orders were compared without spin–orbit coupling, which is strong on Ir, and can change which is lowest.", "r²SCAN can give a metal moments that are too large, or that the real one lacks, and can choose the wrong order."], "caution": "Some of these results are doubtful; see the notes after them.", "values": {"formation_energy_eV_per_atom": -1.141, "energy_above_hull_meV_per_atom": 49, "cohesive_energy_eV_per_atom": 4.26, "band_gap_eV": 0.0, "states_at_fermi_level_per_eV_per_atom": 0.17, "unenhanced_sommerfeld_coefficient_mJ_per_K2_per_mol_of_atoms": 0.41, "density_g_per_cm3": 7.49, "volume_Å3_per_atom": 11.72, "magnetic_order": "antiferromagnetic", "kind_of_order_is_decided_in_this_method": true, "net_moment_μB_per_formula_unit": 0.0, "formation_energy_with_spin_orbit_eV_per_atom": -1.15, "band_gap_with_spin_orbit_eV": 0.0, "states_at_fermi_level_with_spin_orbit_per_eV_per_atom": null, "dimensions_of_bonding": 3, "is_polar": false, "nearest_neighbours_Å": {"As–O": 1.85, "Ir–O": 1.96, "Cd–O": 2.31}, "neighbours": {"Cd": "6 O at 2.31 Å [CdO₆ octahedron]", "Ir": "6 O at 1.96 Å [IrO₆ octahedron, angles 77 to 95°]", "As": "6 O at 1.85 Å [AsO₆ octahedron, angles 83 to 93°]", "O": "1 As at 1.85 Å, 1 Ir at 1.96 Å (As–O–Ir 100°) and 1 Cd at 2.31 Å"}, "shortest_distances_of_other_pairs_Å": {"Cd–Ir": 3.77}, "lowest_mixture_of_other_formulas": [{"formula": "Cd2As2O7", "space_group": "P-1", "share_of_atoms": 0.611, "formation_energy_eV_per_atom": -1.427, "structure_is_by_analogy": true}, {"formula": "IrO2", "space_group": "P4_2/mnm", "share_of_atoms": 0.333, "formation_energy_eV_per_atom": -0.949, "structure_is_from": "the Materials Project"}, {"formula": "O2", "space_group": "C2/m", "share_of_atoms": 0.056, "formation_energy_eV_per_atom": -0.028, "structure_is_from": "the Materials Project"}], "energy_above_that_mixture_meV_per_atom": 49}, "structure": {"cell": {"a": 5.047, "c": 9.566}, "sites": [["Cd", "2b", 0, 0, 0], ["Ir", "2c", "1/3", "2/3", 0.25], ["As", "2d", "2/3", "1/3", 0.25], ["O", "12i", 0.0162, 0.3764, 0.6429]], "relaxed_in": "r²SCAN", "before_relaxation": {"source": "a calculated one from the Alexandria database", "space_group": "P-31c", "cell": {"a": 5.123, "c": 9.745}, "sites": [["Cd", "2b", 0, 0, 0], ["Ir", "2c", "1/3", "2/3", 0.25], ["As", "2d", "2/3", "1/3", 0.25], ["O", "12i", 0.0137, 0.3748, 0.6432]]}}, "notes_on_the_results": {"notes": ["The values with spin–orbit coupling rest on a further run, with no atom moved and the spins started along c. All the others leave it out. The states vary steeply with energy near the Fermi level, so their average can be far from the density at that level itself.", "The states at the Fermi level are averaged over about 0.1 eV. Its bands overlap so little that this average may be what gives it most of them, so they and the Sommerfeld coefficient are only rough.", "Through its 6 O, Cd shares corners with 6 Ir and 6 As. Through its 6 O, Ir shares edges with 3 As, and corners with 6 Cd. Through its 6 O, As shares edges with 3 Ir, and corners with 6 Cd.", "The formation energy is relative to hcp Cd, fcc Ir, black As (not its usual form) and O₂ molecules.", "The Cd₂As₂O₇ in the mixture lies 7 meV per atom below a measured form, which is in space group C2/m (COD 2200093).", "The Ir ions lie on a symmetry axis and, by a rough count from the net moment, may have their d level partly filled. Uniform strains that split it led to no clearly lower state, but no run started from a Jahn–Teller distortion that alternates from ion to ion. So r²SCAN could have missed a gap that needs such a distortion, or an order of the orbitals or charges.", "Any gap is under 0.05 eV, as the valence and conduction bands touch or nearly do.", "With spin–orbit coupling it has no gap, as the valence and conduction bands overlap by at least 0.15 eV. Without it there is none, as they overlap by at least 0.02 eV. The two overlaps come from different k-points, so a change in them needn't all be the coupling's.", "By the formula's charges, its Ir has four 5d electrons, and in an octahedron spin–orbit coupling usually leaves such an ion with no moment (J = 0). So the real crystal may well have no moments on Ir, and no order of them. In our tests K₂OsBr₆ and Ba₂YIrO₆ kept their moments even with the coupling, though both are really non-magnetic (Warzanowski et al., doi:10.1103/PhysRevB.108.125120, 2023; and Hammerath et al., arXiv:1707.06027, 2017).", "With spin–orbit coupling, Ir's spin density can point many ways within each atom, and r²SCAN has no unique form for that. The run with it takes the locally collinear form, which follows the spin's direction at each point. The gap and Ir's spin can depend strongly on that choice, and on the code. The projected form, which is the DFT code's default and takes only the spin along one axis, tends to give narrower gaps, and the multicollinear form wider ones. None is known to be the most accurate. We haven't tested this form's energies or densities of states against another code.", "No value is given for the states at the Fermi level with spin–orbit coupling, since the states vary too steeply with energy there for an average to describe them."]}, "run_times": {"relaxation_and_ground_state": ["The learned potential PET-MAD, first guess at the structure, which DFT may not use (18 atoms): 11 s on 4 vCPUs (Intel Xeon).", "r²SCAN single point, 3 runs (18 atoms): from 17 s (196 k-points, light settings) to 34 s (108 k-points, spin-polarised, light settings) on 4 vCPUs (Intel Xeon), summing to 72 s.", "r²SCAN single point, 13 runs (spin-polarised): from 5 s (18 atoms, 108 k-points, light settings) to 62 s (36 atoms, 224 k-points) on 16 vCPUs, summing to 4.4 min.", "r²SCAN relaxation, 4 runs (spin-polarised): from 24 s (36 atoms, 90 k-points, 7 steps) to 37 s (18 atoms, 180 k-points, 9 steps) on 16 vCPUs, summing to 1.9 min.", "r²SCAN single point with band energies, 4 runs (18 atoms, 600 k-points, spin-polarised): from 47 s (bands at 24 k-points) to 98 s (bands at 33 k-points) on 16 vCPUs (Intel Xeon), summing to 5.0 min.", "r²SCAN single point with band energies (18 atoms, 108 k-points, bands at 12 k-points, with the density of states on a finer mesh, spin-polarised): 1.9 min on 4 vCPUs (Intel Xeon).", "r²SCAN+SOC single point with band energies (18 atoms, 108 k-points, bands at 12 k-points, with a search for the band edges over many further k-points, with the density of states on a finer mesh): 29 min on 4 vCPUs (Intel Xeon).", "Together these used 5.2 vCPU-hours."]}}